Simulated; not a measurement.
{"formula": "BaAg2In3", "space_group": "C2/m", "property": "orbital make-up of the electronic states", "method": {"name": "r²SCAN, with Löwdin's projections of the states", "program": "our DFT code", "known_error": "In our tests on 61 crystals, our DFT code and VASP agreed within 0.05 eV on a centre and 1 point on a share nine times in ten, but another choice of orbitals often changes a share by 10 to 60% of itself, and typically moves a centre by 0.1 eV, or by 0.3 for an early metal's d and 0.7 for a metal's p."}, "notes": ["Our DFT code projects the states on free atoms' orbitals, made orthogonal by Löwdin's method, and our own script averages over energy, so counts and shares are approximate.", "A shell's centre is the mean energy of the middle 80% of its filled states, over all its element's atoms, and its marks are the means around their 10% and 90% points. Its count includes its share of the bonds, so a formally empty shell has one too.", "Energies are from the Fermi level, and states are counted down to −12 eV, or −17 for Ba 5p, In 5s and In 5p. A shell may have gaps between its marks, so its centre is a mean and needn't be a level. Weight in a distant band can pull a mark far out, and the centre too.", "Densities of states are of both spins, and are converged to about 5%, except beside narrow peaks and in dips. Those at the Fermi level are averaged over about 0.1 eV, so beside a steep edge they take in its tail.", "The rest of the states lies in shells that aren't named, such as most elements' outer s, or in no orbital, as between the atoms. Most metals' empty p shells aren't projected on, so their neighbours' counts and shares take in part of that weight.", "The empty d shell of Ba is projected on for the shares, and not for the counts.", "The d shell of Ba is wide enough to take in part of the neighbours' states, so its weight at the Fermi level can be too high.", "These states are calculated without spin–orbit coupling, which would split Ba 5p and In 5p."], "structure": {"cell": {"a": 18.49, "b": 4.662, "c": 11.415, "beta": 105.71}, "sites": [["Ba", "2a", 0, 0, 0], ["Ba", "4i", 0.1568, 0, 0.7033], ["Ag", "4i", 0.2011, 0, 0.1175], ["Ag", "4i", 0.3536, 0, 0.5399], ["Ag", "4i", 0.4753, 0, 0.222], ["In", "2d", 0, 0.5, 0.5], ["In", "4i", 0.0453, 0, 0.354], ["In", "4i", 0.2116, 0, 0.3751], ["In", "4i", 0.3329, 0, 0.0378], ["In", "4i", 0.3723, 0, 0.7991]], "relaxed_in": "r²SCAN", "starting_structure": "a calculated one from the Alexandria database"}, "values": {"filled_shells": {"Ba 5p": {"electrons_per_atom": 6.0, "centre_eV": -13.83, "lower_mark_eV": -13.9, "upper_mark_eV": -13.6}, "Ag 4d": {"electrons_per_atom": 9.8, "centre_eV": -5.04, "lower_mark_eV": -5.7, "upper_mark_eV": -4.4}, "In 5s": {"electrons_per_atom": 1.3, "centre_eV": -5.32, "lower_mark_eV": -8.0, "upper_mark_eV": -1.5}, "In 5p": {"electrons_per_atom": 2.4, "centre_eV": -2.55, "lower_mark_eV": -6.7, "upper_mark_eV": -0.4}}, "states_at_the_fermi_level_per_eV_per_atom": 0.37, "mean_states_per_eV_per_atom_in_ranges_from_the_fermi_level": {"−1.5 to 0 eV": 0.47, "−0.3 to 0 eV": 0.43, "0 to 0.3 eV": 0.37, "0 to 1.5 eV": 0.33}, "shares_at_the_fermi_level_percent": {"In 5p": 57, "Ba 5d": 22, "In 5s": 8, "Ag 4d": 5, "the rest": 9}, "states_at_the_fermi_level_per_eV_per_atom_of_its_element": {"Ba 5d": 0.48, "Ag 4d": 0.051, "In 5s": 0.06, "In 5p": 0.42}}, "ground_state": {"method": "r²SCAN", "program": "our DFT code", "energy_above_hull_meV_per_atom": 41, "magnetic_order": "none"}, "notes_on_the_results": {"notes": ["Within 1.5 eV of the Fermi level the density of states, per eV and atom and averaged over about 0.1 eV, is highest (0.55) at −1.00 eV. It stays above half of that from −2.28 to +1.23 eV, which reaches beyond those 1.5 eV. Within 1.5 eV of the Fermi level it is lowest (0.27) at +1.30 eV."]}, "run_times": {"this_property": ["Our DFT code, r²SCAN single point with density of states, 2 runs (18 atoms, 256 k-points, 1,350-point k-mesh for the density of states): 2.7 to 6.3 min each on 16 vCPUs.", "Of these, the runs added for the analysis of the shells (methods run: r²SCAN) used 43 vCPU-minutes.", "Of these, the runs added for the analysis of the Fermi level (methods run: r²SCAN) used 1.7 vCPU-hours.", "A calculation may also rest on runs that weren't added for it."]}}